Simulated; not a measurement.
{"formula": "Y3CuSiS7", "space_group": "P6_3", "property": "point defect", "of": {"defect": "Y vacancy"}, "method": {"name": "HSE06 supercell at one k-point, with the atoms held where r²SCAN left them after a search in PBEsol, and corrected for its size", "program": "VASP 6.6.1, with our DFT code for the band gap and the permittivities, and pydefect 0.10.1 for the correction", "known_error": "This sort of defect wasn't checked systematically, but donors' levels deeper than 0.1 eV were 0.3 eV from measured ones on average, and anion vacancies' 0.5 eV; it binds localised holes less deeply than our study in r²SCAN, by up to 2 eV in the widest gaps."}, "notes": ["Charges from +3 to −3 were calculated, in a supercell of 48 atoms whose images lie 9.9 Å apart. There, at one mean-value k-point, away from Γ, VASP relaxed 55 defect structures with PBEsol, and then, with r²SCAN, the best at each charge that the defect held. A relaxation stops, often at its first step in the second functional, once it is predicted to gain under 4 meV more in the first or 8 meV in the second, and that gain is counted. One that runs out of steps may have up to 50 meV left. The size correction (after Kumagai and Oba) uses a static permittivity of 14.5 to 17.0 by axis.", "Only the nearest neighbours are listed, so longer bonds may be left out.", "The remaining notes are on the crystal's structure and ground state.", "r²SCAN puts Cu's and Ag's filled d levels too high, so such a compound's gap is typically 0.6 to 1.1 eV too narrow, and can close."], "caution": "Some of these results are doubtful; see the notes after them.", "values": {"host_band_gap_eV": 2.75, "stable_charges": [3, 1, -2, -3], "transition_levels": [{"charges": "+3/+1", "above_valence_band_eV": 0.15, "below_conduction_band_eV": 2.6}, {"charges": "+1/-2", "above_valence_band_eV": 0.75, "below_conduction_band_eV": 2.0}, {"charges": "-2/-3", "above_valence_band_eV": 1.17, "below_conduction_band_eV": 1.58}]}, "structure": {"cell": {"a": 9.887, "c": 5.704}, "sites": [["Y", "6c", 0.1291, 0.3574, 0], ["Cu", "2a", 0, 0, 0.4558], ["Si", "2b", "1/3", "2/3", 0.5892], ["S", "2b", "1/3", "2/3", 0.2209], ["S", "6c", 0.0941, 0.2565, 0.4713], ["S", "6c", 0.1072, 0.5835, 0.7375]], "relaxed_in": "r²SCAN", "starting_structure": "a calculated one from the Materials Project"}, "ground_state": {"method": "r²SCAN", "program": "our DFT code", "energy_above_hull_meV_per_atom": 0, "magnetic_order": "none"}, "notes_on_the_results": {"notes": ["VASP then ran HSE06 on eight of the defect's structures and on the perfect cell, with the atoms held. Those are the states that were stable in r²SCAN or might become so, and the hybrid hasn't tested any other charge. The valence-band top is the perfect cell's highest level, moved by r²SCAN's step from its k-point to the true top, and the gap of 2.7 eV is HSE06's by our DFT code.", "As the Fermi level rises through the gap, the defect's charge goes from +3 to +1, then −2, then −3. (+3/+1) lies 0.15 eV above the valence-band top and 2.60 eV below the conduction-band bottom. It takes more than one electron at once (negative U), and there the charge +2 lies 0.80 eV higher. (+1/−2) lies 0.75 eV above the valence-band top and 2.00 eV below the conduction-band bottom. It takes more than one electron at once (negative U), and there the charge 0 lies 0.59 eV higher and −1 lies 0.24 eV higher. (−2/−3) lies 1.17 eV above the valence-band top and 1.58 eV below the conduction-band bottom.", "Counting from the valence-band top, the study from r²SCAN's energies, in the same gap, has (+3/+1) at 0.11 eV; (+1/−2) unsettled at 0.66 eV; (−2/−3) at 1.35 eV. That study's energy at a charge of −2 isn't plain r²SCAN's, whose self-interaction tends to spread a carrier. The trapped hole's energy is taken from its orbital, as calculated in the same structure without that carrier.", "At a charge of −3, its 8 nearest S (at first 2.76 to 3.14 Å away) move about 0.1 Å outwards, and its nearest Cu (at first 3.11 Å away) moves about 0.05 Å inwards. At a charge of −2, with one unpaired electron and 55% of the atoms' spin on one Cu, its 8 nearest S (at first 2.76 to 3.14 Å away) move by up to 0.2 Å outwards, and its nearest Cu (at first 3.11 Å away) moves about 0.25 Å inwards. At a charge of +1, one S atom nearby moves 1.6 Å towards the site, and then has 2 S at 2.10 Å. At a charge of +3, one S atom nearby moves 1.6 Å towards the site, and then has 2 S at 2.11 Å, while one other S atom moves 1.1 Å, and 5 atoms have between them formed 3 S–S bonds of 2.11 Å.", "With self-interaction taken out, the study in r²SCAN traps a hole 1.35 eV from the valence-band top, at a charge of −2. Methods can differ by half an eV or more on such a carrier, even on one structure.", "At a charge of −1 or above, the vacancy's holes can bond the anions around it in many ways. So further starting structures brought those anions together, or moved one towards the empty site. The most promising new structures, if any, were also relaxed in r²SCAN, and count where it finds them clearly lower. A still lower one isn't ruled out. That near the valence-band top, and at so high a charge, (+3/+1) may not lie in the gap at all, given the error of the correction for the cell's size.", "HSE06 often makes so wide a gap too narrow, by a few tenths of an eV or, in the widest, by over 2 eV, so levels may lie further from one edge or both than is given, and one just inside the true gap may be missed."]}, "run_times": {"this_property": ["Our DFT code, r²SCAN single point (24 atoms, 36 k-points): 24 s on 4 vCPUs (Intel Xeon).", "Our DFT code, HSE06 single point with band energies (24 atoms, 36 k-points, bands at 2 k-points): 3.7 min on 16 vCPUs (Intel Xeon).", "Our DFT code, r²SCAN single point with band energies (24 atoms, 45 k-points, bands at 4 k-points): 35 s on 4 vCPUs (Intel Xeon).", "Our DFT code, r²SCAN DFPT Γ-point phonons, permittivity and Born charges with their ground state (24 atoms, 45 k-points, further k-points of its own for the field's response): 1.9 min on 16 vCPUs (AMD EPYC).", "pydefect, finite-size charge corrections, 75 runs: 1 to 5 s each on 4 vCPUs (AMD EPYC), summing to 3.8 min.", "Its runs, timed or not, include those on the perfect crystal, and the semilocal search for the defect's structures."]}}